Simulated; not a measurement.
{"formula": "Y6P5S", "space_group": "C2/m", "property": "Bader charges", "method": {"name": "r²SCAN, with Bader's analysis of the density", "program": "our DFT code", "known_error": "In our tests on over 100 crystals, our DFT code's and VASP's mean charges of an element differed by 0.01 e in the median, and by about 0.3 e at most, in perchlorates, where our DFT code's match a calculation with all the electrons."}, "notes": ["A Bader charge is not an oxidation state: in a salt it's usually smaller, and in an alloy it also counts how the atoms share the space.", "Our own script averages the atoms' charges, and gives any maximum of the density on a bond between two like atoms of a non-metal or metalloid to those atoms.", "Electrons between the atoms, as in an electride, count as an atom's unless the density has a maximum there."], "structure": {"cell": {"a": 6.927, "b": 11.998, "c": 6.93, "beta": 109.44}, "sites": [["Y", "4i", 0.247, 0, 0.7528], ["Y", "8j", 0.2472, 0.1687, 0.2476], ["P", "2a", 0, 0, 0], ["P", "4g", 0, 0.3345, 0], ["P", "4h", 0, 0.1669, 0.5], ["S", "2d", 0, 0.5, 0.5]], "relaxed_in": "r²SCAN", "starting_structure": "a calculated one from the Alexandria database"}, "values": {"mean_charges_e": {"Y": 1.85, "P": -1.92, "S": -1.52}, "mean_basin_volumes_Å3": {"Y": 15.0, "P": 30.6, "S": 28.3}}, "ground_state": {"method": "r²SCAN", "program": "our DFT code", "energy_above_hull_meV_per_atom": 0, "magnetic_order": "none"}, "run_times": {"this_property": ["Our DFT code, r²SCAN single point with Bader charges (12 atoms, 7×7×7 k-mesh): 11 s on 16 vCPUs (AMD EPYC)."]}}